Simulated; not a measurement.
{"formula": "SiP", "space_group": "Cmc2_1", "property": "the gap and the moments in a hybrid functional", "method": {"name": "a hybrid functional, starting from the crystal as relaxed in r²SCAN+rVV10", "program": "dft", "settings": {"hybrid": "PBE0"}, "run_in": "PBE0", "as_run": ["The DFT code calculated the crystal as relaxed in r²SCAN+rVV10, with no atom moved, in PBE0, which has 25% exact exchange at every range, with the rest of exchange and correlation from PBE."], "in_general": "Bands and any moments are made self-consistent in the hybrid from the ground state's magnetic order, with atoms held and without spin–orbit coupling. The less a crystal screens, the more exact exchange it needs. In our tests against 125 nonmagnetic solids' measured gaps, HSE06 was mostly nearer where PBE0 gave under 5 eV, which averaged 0.5 too wide. PBE0 was nearer above. Beyond 6.5 eV both fell short. The DFT code gives the levels and the moments, and our own scripts find the band edges among them."}, "notes": ["The DFT code calculated the crystal as relaxed in r²SCAN+rVV10, with no atom moved, in PBE0, which has 25% exact exchange at every range, with the rest of exchange and correlation from PBE."], "structure": {"cell": {"a": 3.518, "b": 20.508, "c": 13.827}, "sites": [["Si", "4a", 0, 0.0599, 0], ["Si", "4a", 0, 0.1707, 0.0416], ["Si", "4a", 0, 0.2021, 0.6129], ["Si", "4a", 0, 0.205, 0.4438], ["Si", "4a", 0, 0.4326, 0.9288], ["Si", "4a", 0, 0.4356, 0.0981], ["P", "4a", 0, 0.0004, 0.6401], ["P", "4a", 0, 0.1138, 0.3521], ["P", "4a", 0, 0.2311, 0.9018], ["P", "4a", 0, 0.3106, 0.6423], ["P", "4a", 0, 0.3444, 0.1897], ["P", "4a", 0, 0.4589, 0.3993]], "relaxed_in": "r²SCAN+rVV10", "starting_structure": "a measured one from the Crystallography Open Database"}, "values": {"band_gap_by_PBE0_in_eV": 2.53}, "notes_on_the_results": {"notes": ["Band gap (PBE0): 2.53 eV, indirect, from a point near k = (0.07, 0.11, 0) to a point near k = (0.36, 0.93, 0). The least direct gap is 2.66 eV, at a point near k = (0, 0.28, 0). r²SCAN+rVV10's own gap is 1.41 eV, and its least direct gap is 1.56 eV. Here k is in the reciprocal axes of the conventional cell."]}, "run_times": {"this_calculation": ["PBE0 single point with band energies (24 atoms, 40 k-points, bands at 8 k-points): 3.3 min on 32 vCPUs (Intel Xeon)."]}}